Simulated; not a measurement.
{"formula": "MgScVS4", "space_group": "Imma", "property": "refractive index and optical absorption", "method": {"name": "r²SCAN by independent particles, moved to HSE06's gap, without excitons, local fields, phonons or spin–orbit coupling", "program": "dft", "known_error": "We have no test on magnets, and in our tests on 54 other crystals with direct gaps over 1.2 eV, it missed the refractive index measured below the gap by 3% on average."}, "notes": ["HSE06 can open a false gap in a magnetic chalcogenide, pnictide or intermetallic compound of V, Cr, Fe, Co or Ni that is really a metal, or make a real gap far too wide: in one of our tests three times the measured one.", "The onsets share the error of HSE06's gap. In our tests on 44 magnetic insulators of 3d metals, HSE06 missed the measured gap, mostly an edge of absorption, by 0.7 eV on average, and was usually too wide.", "The remaining notes are on the crystal's structure and ground state.", "r²SCAN can choose the wrong magnetic order, or give one to a crystal that really has none."], "caution": "Some of these results are doubtful; see the notes after them.", "values": {"refractive_index_at_long_wavelengths": 2.43, "electronic_permittivity": 5.92, "refractive_index_at_589_nm": 2.74, "refractive_index_at_589_nm_by_polarisation": {"along a": 2.72, "along b": 2.64, "along c": 2.85}, "birefringence_at_long_wavelengths": 0.139, "birefringence_at_589_nm": 0.331, "abbe_number": null, "onset_of_direct_absorption_at_1_per_μm_eV": 2.02, "onset_above_band_gap_eV": 0.09, "onset_of_direct_absorption_at_10_per_μm_eV": 3.09, "direct_absorption_at_589_nm_per_μm": 2.0, "efficiency_of_an_ideal_solar_cell_0.5_μm_thick_by_direct_absorption_percent": 21.3}, "structure": {"cell": {"a": 7.425, "b": 7.45, "c": 10.346}, "sites": [["Mg", "4e", 0, 0.25, 0.6261], ["Sc", "4a", 0, 0, 0], ["V", "4c", 0.25, 0.25, 0.25], ["S", "8h", 0, 0.0276, 0.2478], ["S", "8i", 0.2372, 0.25, 0.0132]], "relaxed_in": "r²SCAN", "starting_structure": "a calculated one from the Alexandria database"}, "ground_state": {"method": "r²SCAN", "program": "dft", "energy_above_hull_meV_per_atom": 42, "magnetic_order": "antiferromagnetic"}, "notes_on_the_results": {"notes": ["Every transition is moved up by 1.44 eV, which makes the least direct gap 1.93 eV, as in HSE06. That is also its band gap.", "The transition across r²SCAN's least direct gap is forbidden or nearly so: its Kane energy 2|p|²/m is under 0.01 eV. The first transition at that point whose mean Kane energy is 1 eV or more lies 1.47 eV higher.", "Some polarisation reaches 1 per μm at 1.96 eV, and at 2.24 eV all of them do, a spread of 0.27 eV. By axis, it is first reached at 1.98 eV along a, 2.00 eV along b and 2.10 eV along c.", "Up to 9 eV, the mean ε₂, smoothed by 0.1 eV, has peaks of 1.2 at 2.4 eV and 8.7 at 6.9 eV.", "Light of 589 nm lies above the direct gap, so the index there is the real part of a complex one, which we haven't tested and which can change fast with the wavelength. The mean index doesn't rise from 656 nm to 486, where it is 2.63 and 2.57, so it has no Abbe number.", "Sunlight (AM1.5G) offers 16.1 mA/cm² above the band gap of 1.93 eV, of which a film 500 nm thick on a mirror, with no reflection at its front, absorbs 14.2. With only the radiative loss of a perfect absorber with that gap, a film's efficiency would be 21.3%. That is as uncertain as the absorption near the edge.", "The shift exceeds the gap that it corrects, so the strength of the absorption near the edge is uncertain. Where that absorption is strong, the index is uncertain too, even at long wavelengths. In a magnet one shift for all transitions is crude, and those within an ion's own shell, which colour many such crystals, are missing. Its magnetic order, with its orbitals, has less symmetry than the given structure, and so adds to any difference between polarisations. Domains, or warmth, would average that part out.", "The order of its spins splits polarisations that the given structure makes alike, so the spread of the onsets is unsure, and the birefringence may owe something to that order.", "The remaining notes are on the crystal's structure and ground state.", "In its magnetic order, a distortion strains the crystal by up to 0.9% and shifts atoms by up to 0.03 Å, which is averaged out in the structure that is given.", "Without a U, the gap in r²SCAN of a compound with moments on an open d shell can be several times too narrow."]}, "run_times": {"this_property": ["HSE06 single point with band energies (28 atoms, 16 k-points, bands at 4 k-points, spin-polarised): 2.2 min on 16 vCPUs (AMD EPYC).", "r²SCAN single point with independent-particle optics (28 atoms, 192 k-points, 265 bands, k·p interpolation between the k-points, spin-polarised): 6.4 min on 16 vCPUs (AMD EPYC).", "r²SCAN single point with independent-particle optics (28 atoms, 192 k-points, 1 k-point for the optics, 74 empty bands, spin-polarised): 3.0 min on 16 vCPUs (AMD EPYC).", "Together these used 3.1 vCPU-hours."]}}